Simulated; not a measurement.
{"subject": "Diffusion of one Sb adatom on fcc Co(100)", "series": ["Adatoms on fcc Co(100), in which the adatom changes", "Sb adatoms on metals' fcc (100) faces, in which the substrate's metal changes"], "substrate": "The cell has Co₈₀ and one adatom, in 10.06 × 10.06 Å at 90°, and is 22.8 Å high. It was cut from the fcc crystal (a = 3.557 Å in RPBE), with close-packed rows along x, and its lowest 32 atoms are held. In RPBE the slab's moments of over 0.3 μB are all parallel. The clean slab was relaxed in each semilocal method, also from one random shake, which found nothing lower by over 0.02 eV. No other reconstruction was tried, whatever the real face does.", "method": {"RPBE": "Plane-wave PAW in the DFT code, with a cutoff of 420 eV (the middle of a smooth one), 3 × 3 k-points centred on Γ, Gaussian smearing of 0.15 eV extrapolated to zero, and a dipole correction. Spin is collinear, with a free moment. Each site and saddle is converged to 0.03 eV/Å on DFT's own forces, and each saddle's DFT curvature along its path is negative or nearly zero, unless a doubt says otherwise. Forces had an SCF tolerance of 1e-6 eV an atom, which is looser than the default. Each energy had the default, and the program's search for lower electronic states. In a magnetic slab that search keeps the order of the slab's moments.", "r²SCAN+rVV10": "Converged in the same way at its own lattice constant (-1.5%), with a cutoff of 510 eV. Its points began at RPBE's, and it had no search of its own for other sites or paths.", "search": "The learned potential PET-OMat-S v1.0.0, corrected to this case's 9 RPBE points, proposed the structures. From 5 unlike places it found 1 site and traced 1 path between sites, and 2 exchanges with one surface atom, of which DFT followed the lowest if it came within about 0.6 eV of the hops. Every energy here is DFT's, but which sites a saddle joins, and the stability of each point in other directions, rest on that corrected potential. An exchange that DFT didn't follow can still end far below the adatom's lowest site.", "left_out": "The energies have no zero-point or thermal part, and no spin–orbit coupling. The cell is neutral, and the surface has no defects but those named."}, "known_errors": ["Against 87 measured barriers on flat faces, mostly of metals, r²SCAN+rVV10's median error is 26% (0.08 eV), more often too high than too low, which misses our mark of 20%. Between cases that share an adatom or a substrate and differ by over 0.1 eV, it has the right order in 169 of 186 pairs, with a mean error of 47% of the mean difference. The measurements have errors too, and those of different laboratories sometimes differ severalfold. On the 67 that all three have, the median errors are 25% in r²SCAN+rVV10, 26% in PBEsol and 19% in RPBE.", "Against 26 measured adsorption energies of metal atoms, nearly all on metals, r²SCAN+rVV10's median error is 26% (0.53 eV; always guessing the measured median gives 15%), and it binds too strongly in 21. That misses our mark of 10%.", "A harder search from other starts, begun on another potential, was made for 24 random cases of this sort. It changed none of 31 barriers by over 0.03 eV, and 2 more had a value in only one of the searches. Rearranged structures are only met by chance, and it met one over 0.1 eV below the usual search's lowest in 1 of those cases. In one its lowest site was 1.6 eV (20%) higher.", "In 15 random cases on flat metals, two more layers with a finer k-mesh and more vacuum changed barriers by a mean of 0.01 eV (2% of their mean size) and at most 0.03 eV, and adsorption energies by a mean of 0.04 eV (1% or less of their mean size) and at most 0.14 eV. In 1 case the larger cell gave no barrier. In one more the two cells' lowest sites were unlike structures, 2.8 eV apart.", "In 11 random cases on flat metals, a wider cell changed barriers by a mean of 0.01 eV (3% of their mean size) and at most 0.07 eV, and adsorption energies by a mean of 0.04 eV (1% of their mean size) and at most 0.11 eV. In one more the two cells' lowest sites were unlike structures, 1.1 eV apart."], "meanings": "An adsorption energy is from the clean slab and the free atom, and is negative where the atom binds. A barrier for hopping is the highest saddle on the lowest route that was found from the adatom's lowest site to a copy of it, less that site's energy. A structure counts as rearranged, and not as a site, if an atom of the slab has left its place, or if the adatom lies over 2 Å below where it would touch the slab from above (by covalent radii).", "energies_eV": {"barrier for hopping, in the easiest direction": {"RPBE": 0.57, "r²SCAN+rVV10": 0.636}, "adsorption energy": {"RPBE": -3.647, "r²SCAN+rVV10": -4.16}}, "rates_per_second": {"about": "At 25, 100, 250 and 400 °C, for crossing one copy of that saddle from the site that its barrier counts from, by transition-state theory with no tunnelling or recrossing. Every method takes RPBE's prefactors, which treat the adatom alone, on a held slab, as a quantum harmonic oscillator. The prefactors haven't been checked against measurements, and an error of 0.1 eV in a barrier changes a rate 49-fold at 25 °C and 5.6-fold at 400 °C.", "hopping, in the easiest direction": {"prefactor": "2.1e12, 2.1e12, 2.1e12, 2.1e12 (from vibrations of 2.4, 2.4 and 4.3 THz at the site, and 2.4 and 4.8 THz across the saddle)", "RPBE": "4.9e2, 4.3e4, 6.9e6, 1.1e8", "r²SCAN+rVV10": "3.8e1, 5.5e3, 1.6e6, 3.7e7"}}, "routes_in_RPBE": {"barrier for hopping, in the easiest direction": "Routes of this height span the whole plane. On the corrected potential one of them has 1 move, of 2.5 Å, and advances by (0.0, -2.5) Å."}, "sites_and_saddles_in_RPBE": {"lowest site": {"place": "a fourfold hollow", "nearest_neighbours_A": "4 Co at 2.61", "height_over_the_clean_slab's_outermost_atom_A": 1.9, "most_displaced_atom_of_the_slab": "Co, by 0.04 Å", "adatom's_Bader_charge_e": -0.04, "adatom's_Hirshfeld_moment_muB_along_the_top_layer's": -0.13, "change_in_the_work_function_eV": 0.06, "atoms_around_the_adatom_A": "Sb 0.00 0.00 0.00; Co -1.28 1.28 -1.88; Co -1.28 -1.28 -1.88; Co 1.28 1.28 -1.87; Co 1.28 -1.28 -1.87; Co 0.00 0.00 -3.61"}, "saddle of the hop": {"energy_over_the_lowest_site_eV": 0.57, "place": "a bridge", "nearest_neighbours_A": "2 Co at 2.47", "height_over_the_clean_slab's_outermost_atom_A": 2.05, "most_displaced_atom_of_the_slab": "Co, by 0.06 Å", "adatom's_Bader_charge_e": 0.02, "adatom's_Hirshfeld_moment_muB_along_the_top_layer's": -0.12, "change_in_the_work_function_eV": 0.01, "adatom's_rough_share_of_the_motion_along_the_path": 0.94, "atoms_around_the_adatom_A": "Sb 0.00 0.00 0.00; Co -1.30 0.00 -2.10; Co 1.30 0.00 -2.10; Co 1.26 -2.49 -2.02; Co 1.26 2.49 -2.02; Co -1.26 -2.49 -2.02; Co -1.26 2.49 -2.02; Co 0.00 1.26 -3.79; Co 0.00 -1.26 -3.79"}}, "clean_surface": {"work_function_eV": {"RPBE": 4.36, "r²SCAN+rVV10": 4.43}, "top_layer's_d_band_centre_from_the_Fermi_level_eV": {"RPBE": {"Co": -1.45}}, "largest_Hirshfeld_moment_of_an_atom_muB": {"RPBE": 1.9, "r²SCAN+rVV10": 1.97}}, "free_atom": {"moment_muB": {"RPBE": 3.0, "r²SCAN+rVV10": 3.0}}, "run_times": ["r²SCAN+rVV10 relaxation of a bulk metal in the DFT code (1 atoms): 13 s on 8 vCPUs (AMD EPYC).", "r²SCAN+rVV10 relaxation of a clean slab (80 atoms): 447 s on 16 vCPUs (AMD EPYC).", "RPBE relaxation of a bulk metal in the DFT code (1 atoms): 6 s on 8 vCPUs (AMD EPYC).", "RPBE relaxation of a clean slab, 2 runs (80 atoms): 51 to 376 s each on 16 vCPUs (AMD EPYC, Intel Xeon).", "search for sites and paths on the learned potential PET-OMat-S v1.0.0 (81 atoms): 71 s on 8 vCPUs (Intel Xeon).", "RPBE single points that steer the search in the DFT code, 2 runs (81 atoms): 13 to 14 s each on one H100.", "search for sites and paths on the learned potential PET-OMat-S v1.0.0, corrected to the DFT points so far, 2 runs (81 atoms): 168 to 253 s each on 8 vCPUs (AMD EPYC).", "RPBE points that settle a minimum, and its search for lower states, in the DFT code (81 atoms): 50 s on one H100.", "RPBE points that settle a saddle, and its search for lower states, in the DFT code (81 atoms): 32 s on one H100.", "RPBE single point of a clean slab, with the search for lower states, in the DFT code (80 atoms): 361 s on 16 vCPUs (AMD EPYC).", "RPBE states of a free atom in the DFT code (1 atoms): 14 s on 8 vCPUs (AMD EPYC).", "RPBE single points for the adatom's vibrations in the DFT code, 2 runs (81 atoms): 27 to 32 s each on one H100.", "r²SCAN+rVV10 single point of a clean slab, with the search for lower states, in the DFT code (80 atoms): 563 s on 16 vCPUs (Intel Xeon).", "r²SCAN+rVV10 states of a free atom in the DFT code (1 atoms): 122 s on 8 vCPUs (AMD EPYC).", "r²SCAN+rVV10 points that settle a minimum, and its search for lower states, in the DFT code (81 atoms): 63 s on one H100.", "r²SCAN+rVV10 points that settle a saddle, and its search for lower states, in the DFT code (81 atoms): 62 s on one H100."]}